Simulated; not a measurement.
{"formula": "SrSbAs", "space_group": "P2_1/m", "property": "relaxed structure and formation energy", "method": {"name": "r²SCAN+rVV10", "program": "dft"}, "notes": ["A learned potential took the relaxation's first steps, and DFT finished it. No distortion of lower symmetry was looked for, except any that an order of spins or orbitals brings, so the crystal may be unstable against one.", "The values with spin–orbit coupling rest on a further run, with no atom moved. All the others leave it out.", "The hull is built from a list of measured and predicted phases of these elements, in the same method. Most of those were relaxed by a learned potential and then loosely by DFT, which in a few left the potential's cell as it was.", "The states at the Fermi level are averaged over about 0.1 eV.", "The formation energy is relative to fcc Sr (ferromagnetic in r²SCAN+rVV10, unlike the real metal; the moments lower that metal by about 8 meV per Sr atom), rhombohedral Sb and grey As.", "Our list of phases has no other structure of this formula, so none was compared."], "structure": {"cell": {"a": 4.493, "b": 4.236, "c": 9.226, "beta": 102.56}, "sites": [["Sr", "2e", 0.0885, 0.25, 0.1992], ["Sb", "2e", 0.7122, 0.25, 0.4875], ["As", "2e", 0.4668, 0.25, 0.9217]], "relaxed_in": "r²SCAN+rVV10", "before_relaxation": {"source": "a calculated one, made by putting other elements into a structure from the Materials Project or the Crystallography Open Database and relaxing it with the learned potential PET-OMat", "space_group": "P2_1/m", "cell": {"a": 4.595, "b": 4.25, "c": 9.292, "beta": 103.09}, "sites": [["Sr", "2e", 0.0889, 0.25, 0.1983], ["Sb", "2e", 0.7084, 0.25, 0.4861], ["As", "2e", 0.4649, 0.25, 0.9186]]}}, "values": {"formation_energy_eV_per_atom": -0.886, "energy_above_hull_meV_per_atom": 0, "cohesive_energy_eV_per_atom": 3.49, "band_gap_eV": 0.0, "states_at_fermi_level_per_eV_per_atom": 0.27, "unenhanced_sommerfeld_coefficient_mJ_per_K2_per_mol_of_atoms": 0.63, "density_g_per_cm3": 5.51, "volume_Å3_per_atom": 28.56, "magnetic_order": "none", "formation_energy_with_spin_orbit_eV_per_atom": -0.888, "band_gap_with_spin_orbit_eV": 0.0, "states_at_fermi_level_with_spin_orbit_per_eV_per_atom": 0.28, "dimensions_of_bonding": 3, "is_polar": false, "nearest_neighbours_Å": {"As–As": 2.54, "Sb–Sb": 2.89, "Sr–As": 3.27}, "neighbours": {"Sr": "6 As at 3.27 to 3.37 Å and 4 Sb (1 at 3.42, 1 at 3.45 and 2 at 3.54 Å)", "Sb": "4 Sb (2 at 2.89 and 2 at 3.31 Å, the nearest two 94° apart) and 4 Sr (1 at 3.42, 1 at 3.45 and 2 at 3.54 Å)", "As": "2 As at 2.54 Å (113° apart) and 6 Sr at 3.27 to 3.37 Å"}, "lowest_mixture_of_other_formulas": [{"formula": "Sr3As4", "space_group": "Fdd2", "share_of_atoms": 0.583, "formation_energy_eV_per_atom": -1.163, "structure_is_from": "the Materials Project"}, {"formula": "SrSb2", "space_group": "P2_1/m", "share_of_atoms": 0.25, "formation_energy_eV_per_atom": -0.818, "structure_is_from": "the Materials Project"}, {"formula": "Sb", "share_of_atoms": 0.167}], "energy_above_that_mixture_meV_per_atom": -3}, "notes_on_the_results": {"notes": ["Through its 6 As, Sr shares faces with 4 Sr, edges with 6 Sr, and corners with 4 Sr (Sr–As–Sr 141°). That count leaves out Sb.", "The relaxed crystal is itself among the listed phases, one from Alexandria.", "No moments survive from a start with parallel spins.", "Its electrons could fill whole bands, but these overlap the next by at least 1.12 eV."], "on_the_method": {"known_error": "On compounds with a large volume per atom in our tests, it missed measured formation enthalpies by 0.06 eV per atom and volumes by 1.7% on average. Its competing phases and elements may have used any of our builds. Put on one zero, their energies agreed within 0.13 meV per atom in nine of ten, but about one magnetic run in fifty ended in another state."}}, "run_times": {"relaxation_and_ground_state": ["r²SCAN+rVV10 single point, 3 runs (6 atoms): from 9 s (180 k-points, light settings) to 14 s (180 k-points, spin-polarised, light settings) on 4 vCPUs (AMD EPYC), summing to 35 s.", "r²SCAN+rVV10 single point (6 atoms, 528 k-points): 7 s on 16 vCPUs (AMD EPYC).", "r²SCAN+rVV10 relaxation, 2 runs (6 atoms): 13 s (252 k-points, 6 steps) and 21 s (528 k-points, 8 steps) on 16 vCPUs (AMD EPYC).", "r²SCAN+rVV10 single point with band energies (6 atoms, 270 k-points, bands at 378 k-points): 9 s on 16 vCPUs (AMD EPYC).", "r²SCAN+rVV10 single point with density of states (6 atoms, 147 k-points, 1,176-point k-mesh for the density of states): 9 s on 16 vCPUs (AMD EPYC).", "r²SCAN+rVV10+SOC single point with density of states (6 atoms, 147 k-points, 1,176-point k-mesh for the density of states): 18 s on 16 vCPUs (AMD EPYC).", "Together these used 23 vCPU-minutes."]}}